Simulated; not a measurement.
{"material": "amorphous Tb₂Zr₂O₇ on GaN", "family": "amorphous insulators on GaN and silicon carbide", "design": {"channel": "GaN", "host": "Zr", "guest": "Tb", "share": 0.5, "nitrogen": 0}, "what": "one periodic stack of amorphous Tb₂Zr₂O₇ and GaN(0001), with two interfaces", "formula": "Ga120Tb18Zr18H18N120O72", "method": "Quenched from the melt with the learned potential PET-MAD, and partly relaxed in r²SCAN (our DFT code) with the channel's inner planes held. The barriers use this stack's line-up, HSE06 edges for the channel, and dielectric-dependent PBE0 edges for the vibrating glass. The channel is two mirrored halves, whose backs are capped with hydrogen and face each other across a gap.", "check_against_measurements": {"summary": "Barriers for holes were compared with 18 photoemission values from three groups, mostly of simple oxides on GaN. A change of insulator within one group's values was 0.63 eV off, against 1.03 eV for predicting no change, but among the metal oxides alone it was hardly better than predicting no change. Barriers for electrons failed the same check (1.6 eV off, no better than no change), and oxynitrides, the interface's own dipole and the other properties are unchecked.", "properties": {"barrier for holes": {"bar": "missed, with an error in a change of 0.63 eV, where 0.5 was allowed and predicting no change gives 1.03", "least_change_taken_as_resolved": "0.65 eV"}}, "failed": {"barrier for electrons": "an error in a change of 1.63 eV, against a bar of 0.50 and 1.60 for predicting no change"}}, "known_limit": "Against 12 measured cases on GaN and SiC, ten of this method's conduction edges were within about 0.8 eV, as often high as low. MgO's was about 3 eV too low, and that of an oxide of Al and Ti 1.5 eV too high. So a change in the barrier for electrons between insulators was no better than predicting none. Where our DFT code holds a lanthanide's 4f shell in the core, it uses pslibrary's PAW files with an added f projector. That projector was set by agreement with VASP, so a repeat in VASP isn't wholly independent.", "caveats": ["The learned potential treated Tb as Y. DFT has Tb with its 4f shell in the core, so the edges leave out any 4f levels.", "By our own rule, a cell is partly crystallised if its cations' strongest Bragg peak is over half a perfect crystal's. Glassy ones have 0.15 to 0.4 of it, and some lie between.", "The hybrid's gaps of these glasses can miss those of real films by about 2 eV either way. Silica's is 9.9 eV against a measured 8.9 (Afanas'ev and Stesmans, 2000), and MgO's barriers on GaN are 2.3 eV for holes and 0.1 for electrons, against a measured 1.2 and 2.8 (Supardan and colleagues, 2019)."], "against_photoemission": "This very pair wasn't compared. In the check's ZrO₂ on GaN, the insulator's conduction edge over the channel's valence edge is 0.32 eV below one group's measured value, and the barrier for holes is 0.75 eV above one group's measured value. This design may miss by another amount.", "quench_ps": 13.8, "partly_crystallised": false, "strongest_bragg_peak_of_the_cations": 0.348, "barriers_ev": {"electrons": 1.166, "holes": 1.41}, "r2scan_gap_at_one_k_point_ev": 2.424, "largest_force_left_ev_angstrom": 0.037, "structure_from_learned_potential": {"lattice_angstrom": [[9.567, 5.524, 0.0], [-9.567, 5.524, 0.0], [0.0, 0.0, 45.165]], "sites_fractional": [["Ga", 0.9957, 0.5054, 0.6215], ["Ga", 0.1724, 0.8473, 0.624], ["Ga", 0.9934, 0.0053, 0.6216], ["Ga", 0.1672, 0.3386, 0.6213], ["Ga", 0.3326, 0.6741, 0.6226], ["Ga", 0.329, 0.1735, 0.6194], ["Ga", 0.4977, 0.5065, 0.6185], ["Ga", 0.664, 0.8385, 0.6222], ["Ga", 0.5028, 0.0035, 0.6198], ["Ga", 0.6571, 0.3337, 0.6206], ["Ga", 0.8314, 0.6717, 0.6219], ["Ga", 0.8293, 0.1724, 0.6214], ["N", 0.1642, 0.6743, 0.6089], ["N", 0.3366, 0.0085, 0.6069], ["N", 0.1607, 0.1698, 0.6067], ["N", 0.3302, 0.5072, 0.6066], ["N", 0.4982, 0.8346, 0.6067], ["N", 0.4964, 0.339, 0.6057], ["N", 0.6671, 0.674, 0.6069], ["N", 0.8267, 0.0045, 0.6071], ["N", 0.6652, 0.172, 0.606], ["N", 0.828, 0.5027, 0.6078], ["N", 0.0003, 0.8387, 0.6083], ["N", 0.9995, 0.339, 0.6078], ["Ga", 0.1666, 0.6682, 0.5648], ["Ga", 0.3335, 0.0005, 0.5638], ["Ga", 0.1654, 0.1669, 0.5636], ["Ga", 0.3325, 0.5011, 0.5636], ["Ga", 0.4999, 0.8328, 0.5637], ["Ga", 0.4999, 0.3338, 0.563], ["Ga", 0.6675, 0.6683, 0.5638], ["Ga", 0.8321, 0.0003, 0.564], ["Ga", 0.6667, 0.1672, 0.5634], ["Ga", 0.8327, 0.5004, 0.5641], ["Ga", 0.0007, 0.8341, 0.5647], ["Ga", 1.0, 0.3339, 0.5642], ["N", 0.0, 0.5, 0.5495], ["N", 0.1667, 0.8333, 0.5495], ["N", 0.0, 0.0, 0.5495], ["N", 0.1667, 0.3333, 0.5495], ["N", 0.3333, 0.6667, 0.5495], ["N", 0.3333, 0.1667, 0.5495], ["N", 0.5, 0.5, 0.5495], ["N", 0.6667, 0.8333, 0.5495], ["N", 0.5, 0.0, 0.5495], ["N", 0.6667, 0.3333, 0.5495], ["N", 0.8333, 0.6667, 0.5495], ["N", 0.8333, 0.1667, 0.5495], ["Ga", 0.0, 0.5, 0.5062], ["Ga", 0.1667, 0.8333, 0.5062], ["Ga", 0.0, 0.0, 0.5062], ["Ga", 0.1667, 0.3333, 0.5062], ["Ga", 0.3333, 0.6667, 0.5062], ["Ga", 0.3333, 0.1667, 0.5062], ["Ga", 0.5, 0.5, 0.5062], ["Ga", 0.6667, 0.8333, 0.5062], ["Ga", 0.5, 0.0, 0.5062], ["Ga", 0.6667, 0.3333, 0.5062], ["Ga", 0.8333, 0.6667, 0.5062], ["Ga", 0.8333, 0.1667, 0.5062], ["N", 0.1667, 0.6667, 0.492], ["N", 0.3333, 1.0, 0.492], ["N", 0.1667, 0.1667, 0.492], ["N", 0.3333, 0.5, 0.492], ["N", 0.5, 0.8333, 0.492], ["N", 0.5, 0.3333, 0.492], ["N", 0.6667, 0.6667, 0.492], ["N", 0.8333, 1.0, 0.492], ["N", 0.6667, 0.1667, 0.492], ["N", 0.8333, 0.5, 0.492], ["N", 0.0, 0.8333, 0.492], ["N", 1.0, 0.3333, 0.492], ["Ga", 0.1667, 0.6667, 0.4487], ["Ga", 0.3333, 1.0, 0.4487], ["Ga", 0.1667, 0.1667, 0.4487], ["Ga", 0.3333, 0.5, 0.4487], ["Ga", 0.5, 0.8333, 0.4487], ["Ga", 0.5, 0.3333, 0.4487], ["Ga", 0.6667, 0.6667, 0.4487], ["Ga", 0.8333, 1.0, 0.4487], ["Ga", 0.6667, 0.1667, 0.4487], ["Ga", 0.8333, 0.5, 0.4487], ["Ga", 0.0, 0.8333, 0.4487], ["Ga", 1.0, 0.3333, 0.4487], ["N", 0.0, 0.5, 0.4345], ["N", 0.1667, 0.8333, 0.4345], ["N", 0.0, 0.0, 0.4345], ["N", 0.1667, 0.3333, 0.4345], ["N", 0.3333, 0.6667, 0.4345], ["N", 0.3333, 0.1667, 0.4345], ["N", 0.5, 0.5, 0.4345], ["N", 0.6667, 0.8333, 0.4345], ["N", 0.5, 0.0, 0.4345], ["N", 0.6667, 0.3333, 0.4345], ["N", 0.8333, 0.6667, 0.4345], ["N", 0.8333, 0.1667, 0.4345], ["Ga", 0.0, 0.5, 0.3912], ["Ga", 0.1667, 0.8333, 0.3912], ["Ga", 0.0, 0.0, 0.3912], ["Ga", 0.1667, 0.3333, 0.3912], ["Ga", 0.3333, 0.6667, 0.3912], ["Ga", 0.3333, 0.1667, 0.3912], ["Ga", 0.5, 0.5, 0.3912], ["Ga", 0.6667, 0.8333, 0.3912], ["Ga", 0.5, 0.0, 0.3912], ["Ga", 0.6667, 0.3333, 0.3912], ["Ga", 0.8333, 0.6667, 0.3912], ["Ga", 0.8333, 0.1667, 0.3912], ["N", 0.1667, 0.6667, 0.377], ["N", 0.3333, 1.0, 0.377], ["N", 0.1667, 0.1667, 0.377], ["N", 0.3333, 0.5, 0.377], ["N", 0.5, 0.8333, 0.377], ["N", 0.5, 0.3333, 0.377], ["N", 0.6667, 0.6667, 0.377], ["N", 0.8333, 1.0, 0.377], ["N", 0.6667, 0.1667, 0.377], ["N", 0.8333, 0.5, 0.377], ["N", 0.0, 0.8333, 0.377], ["N", 1.0, 0.3333, 0.377], ["H", 0.3333, 1.0, 0.3545], ["H", 0.1667, 0.1667, 0.3545], ["H", 0.3333, 0.5, 0.3545], ["H", 0.5, 0.8333, 0.3545], ["H", 0.6667, 0.6667, 0.3545], ["H", 0.6667, 0.1667, 0.3545], ["H", 0.8333, 0.5, 0.3545], ["H", 0.0, 0.8333, 0.3545], ["H", 1.0, 0.3333, 0.3545], ["Ga", 0.0051, 0.5022, 1.0], ["Ga", 0.1727, 0.8357, 0.0004], ["Ga", 0.9999, 0.995, 0.0015], ["Ga", 0.1681, 0.3275, 0.0009], ["Ga", 0.3342, 0.6543, 0.9985], ["Ga", 0.3382, 0.1674, 0.001], ["Ga", 0.5091, 0.4989, 0.0004], ["Ga", 0.6628, 0.8277, 0.0001], ["Ga", 0.5019, 0.9973, 0.9998], ["Ga", 0.6756, 0.3364, 0.0003], ["Ga", 0.8449, 0.6694, 0.0003], ["Ga", 0.8312, 0.1568, 0.9978], ["N", 0.1733, 0.6665, 0.0135], ["N", 0.3378, 0.0008, 0.0146], ["N", 0.1683, 0.1631, 0.0146], ["N", 0.3378, 0.4927, 0.0143], ["N", 0.4955, 0.8269, 0.014], ["N", 0.5065, 0.3329, 0.0146], ["N", 0.6735, 0.6657, 0.0138], ["N", 0.8315, 0.9948, 0.0144], ["N", 0.6704, 0.1654, 0.0133], ["N", 0.8401, 0.5008, 0.0148], ["N", 0.0063, 0.8328, 0.0155], ["N", 0.9994, 0.3293, 0.0126], ["Ga", 0.168, 0.6669, 0.057], ["Ga", 0.334, 1.0, 0.0575], ["Ga", 0.167, 0.1662, 0.0577], ["Ga", 0.3341, 0.4995, 0.0575], ["Ga", 0.499, 0.8323, 0.0571], ["Ga", 0.501, 0.3334, 0.0576], ["Ga", 0.6679, 0.6668, 0.0572], ["Ga", 0.8329, 0.9997, 0.0574], ["Ga", 0.6674, 0.1665, 0.0569], ["Ga", 0.8343, 0.5002, 0.0577], ["Ga", 0.0008, 0.8331, 0.058], ["Ga", 0.9992, 0.3324, 0.0567], ["N", 0.0, 0.5, 0.0717], ["N", 0.1667, 0.8333, 0.0717], ["N", 0.0, 0.0, 0.0717], ["N", 0.1667, 0.3333, 0.0717], ["N", 0.3333, 0.6667, 0.0717], ["N", 0.3333, 0.1667, 0.0717], ["N", 0.5, 0.5, 0.0717], ["N", 0.6667, 0.8333, 0.0717], ["N", 0.5, 0.0, 0.0717], ["N", 0.6667, 0.3333, 0.0717], ["N", 0.8333, 0.6667, 0.0717], ["N", 0.8333, 0.1667, 0.0717], ["Ga", 0.0, 0.5, 0.115], ["Ga", 0.1667, 0.8333, 0.115], ["Ga", 0.0, 0.0, 0.115], ["Ga", 0.1667, 0.3333, 0.115], ["Ga", 0.3333, 0.6667, 0.115], ["Ga", 0.3333, 0.1667, 0.115], ["Ga", 0.5, 0.5, 0.115], ["Ga", 0.6667, 0.8333, 0.115], ["Ga", 0.5, 0.0, 0.115], ["Ga", 0.6667, 0.3333, 0.115], ["Ga", 0.8333, 0.6667, 0.115], ["Ga", 0.8333, 0.1667, 0.115], ["N", 0.1667, 0.6667, 0.1292], ["N", 0.3333, 1.0, 0.1292], ["N", 0.1667, 0.1667, 0.1292], ["N", 0.3333, 0.5, 0.1292], ["N", 0.5, 0.8333, 0.1292], ["N", 0.5, 0.3333, 0.1292], ["N", 0.6667, 0.6667, 0.1292], ["N", 0.8333, 1.0, 0.1292], ["N", 0.6667, 0.1667, 0.1292], ["N", 0.8333, 0.5, 0.1292], ["N", 0.0, 0.8333, 0.1292], ["N", 1.0, 0.3333, 0.1292], ["Ga", 0.1667, 0.6667, 0.1725], ["Ga", 0.3333, 1.0, 0.1725], ["Ga", 0.1667, 0.1667, 0.1725], ["Ga", 0.3333, 0.5, 0.1725], ["Ga", 0.5, 0.8333, 0.1725], ["Ga", 0.5, 0.3333, 0.1725], ["Ga", 0.6667, 0.6667, 0.1725], ["Ga", 0.8333, 1.0, 0.1725], ["Ga", 0.6667, 0.1667, 0.1725], ["Ga", 0.8333, 0.5, 0.1725], ["Ga", 0.0, 0.8333, 0.1725], ["Ga", 1.0, 0.3333, 0.1725], ["N", 0.0, 0.5, 0.1867], ["N", 0.1667, 0.8333, 0.1867], ["N", 0.0, 0.0, 0.1867], ["N", 0.1667, 0.3333, 0.1867], ["N", 0.3333, 0.6667, 0.1867], ["N", 0.3333, 0.1667, 0.1867], ["N", 0.5, 0.5, 0.1867], ["N", 0.6667, 0.8333, 0.1867], ["N", 0.5, 0.0, 0.1867], ["N", 0.6667, 0.3333, 0.1867], ["N", 0.8333, 0.6667, 0.1867], ["N", 0.8333, 0.1667, 0.1867], ["Ga", 0.0, 0.5, 0.23], ["Ga", 0.1667, 0.8333, 0.23], ["Ga", 0.0, 0.0, 0.23], ["Ga", 0.1667, 0.3333, 0.23], ["Ga", 0.3333, 0.6667, 0.23], ["Ga", 0.3333, 0.1667, 0.23], ["Ga", 0.5, 0.5, 0.23], ["Ga", 0.6667, 0.8333, 0.23], ["Ga", 0.5, 0.0, 0.23], ["Ga", 0.6667, 0.3333, 0.23], ["Ga", 0.8333, 0.6667, 0.23], ["Ga", 0.8333, 0.1667, 0.23], ["N", 0.1667, 0.6667, 0.2442], ["N", 0.3333, 1.0, 0.2442], ["N", 0.1667, 0.1667, 0.2442], ["N", 0.3333, 0.5, 0.2442], ["N", 0.5, 0.8333, 0.2442], ["N", 0.5, 0.3333, 0.2442], ["N", 0.6667, 0.6667, 0.2442], ["N", 0.8333, 1.0, 0.2442], ["N", 0.6667, 0.1667, 0.2442], ["N", 0.8333, 0.5, 0.2442], ["N", 0.0, 0.8333, 0.2442], ["N", 1.0, 0.3333, 0.2442], ["H", 0.3333, 1.0, 0.2668], ["H", 0.1667, 0.1667, 0.2668], ["H", 0.3333, 0.5, 0.2668], ["H", 0.5, 0.8333, 0.2668], ["H", 0.6667, 0.6667, 0.2668], ["H", 0.6667, 0.1667, 0.2668], ["H", 0.8333, 0.5, 0.2668], ["H", 0.0, 0.8333, 0.2668], ["H", 1.0, 0.3333, 0.2668], ["Tb", 0.4693, 0.845, 0.811], ["O", 0.822, 0.683, 0.663], ["O", 0.1399, 0.4648, 0.7798], ["O", 0.1975, 0.9007, 0.6633], ["O", 0.4356, 0.573, 0.9003], ["Tb", 0.418, 0.09, 0.6845], ["O", 0.3542, 0.0233, 0.9063], ["O", 0.8392, 0.1418, 0.9563], ["O", 0.3474, 0.1781, 0.9602], ["Zr", 0.8015, 0.3422, 0.685], ["O", 0.7941, 0.2836, 0.7771], ["O", 0.059, 0.7934, 0.7288], ["O", 0.5112, 0.9895, 0.6603], ["O", 0.5528, 0.2919, 0.8298], ["Zr", 0.6359, 0.0952, 0.7549], ["O", 0.6369, 0.8201, 0.9602], ["O", 0.1962, 0.6113, 0.7324], ["O", 0.2468, 0.7468, 0.7958], ["O", 0.0049, 0.1586, 0.8365], ["O", 0.4674, 0.677, 0.7163], ["O", 0.2352, 0.7043, 0.9053], ["O", 0.8058, 0.7918, 0.7155], ["O", 0.3784, 0.2273, 0.7198], ["Tb", 0.0153, 0.8705, 0.6879], ["O", 0.5464, 0.2396, 0.7726], ["O", 0.9914, 0.9785, 0.9614], ["O", 0.2266, 0.0356, 0.7708], ["O", 0.0066, 0.0617, 0.9033], ["Zr", 0.5912, 0.3616, 0.7366], ["Tb", 0.1614, 0.5095, 0.6876], ["Zr", 0.1534, 0.3326, 0.8088], ["Zr", 0.0712, 0.6889, 0.9308], ["O", 0.1687, 0.3251, 0.9591], ["Tb", 0.4556, 0.8134, 0.9342], ["O", 0.4564, 0.9799, 0.776], ["Zr", 0.8651, 0.0016, 0.8055], ["O", 0.0919, 0.7464, 0.8476], ["O", 0.1953, 0.3609, 0.6622], ["Tb", 0.8664, 0.6987, 0.7514], ["O", 0.395, 0.961, 0.8393], ["Tb", 0.1658, 0.0316, 0.9324], ["O", 0.332, 0.2021, 0.6601], ["Tb", 0.9726, 0.4406, 0.7501], ["O", 0.6292, 0.889, 0.9018], ["O", 0.6381, 0.5788, 0.8507], ["Tb", 0.8155, 0.9389, 0.9328], ["O", 0.3065, 0.3608, 0.7776], ["Tb", 0.2443, 0.8374, 0.7516], ["O", 0.2471, 0.3878, 0.7206], ["Tb", 0.8795, 0.6602, 0.8699], ["Zr", 0.7195, 0.3904, 0.8025], ["O", 0.8039, 0.4773, 0.7233], ["O", 0.5925, 0.3717, 0.9046], ["O", 0.9434, 0.3116, 0.7115], ["O", 0.7327, 0.8564, 0.8379], ["Tb", 0.6349, 0.659, 0.806], ["Zr", 0.6589, 0.6691, 0.6874], ["Zr", 0.7159, 0.5312, 0.9333], ["Zr", 0.0707, 0.6091, 0.8157], ["O", 0.1203, 0.364, 0.8975], ["O", 0.8399, 0.8232, 0.7875], ["Tb", 0.9958, 0.331, 0.9369], ["Zr", 0.1287, 0.2001, 0.8744], ["O", 0.8882, 0.5483, 0.9079], ["O", 0.625, 0.2123, 0.7169], ["O", 0.1094, 0.4704, 0.8356], ["O", 0.6764, 0.9962, 0.7212], ["O", 0.8727, 0.6647, 0.9599], ["O", 0.028, 0.5171, 0.9586], ["Zr", 0.4929, 0.8432, 0.6922], ["O", 0.3408, 0.6149, 0.9579], ["O", 0.8547, 0.5065, 0.8343], ["O", 0.3939, 0.9237, 0.7156], ["O", 0.9779, 0.4947, 0.6634], ["O", 0.5494, 0.4919, 0.7135], ["O", 0.6327, 0.3074, 0.6614], ["O", 0.4476, 0.7033, 0.8482], ["Zr", 0.3494, 0.4364, 0.935], ["O", 0.672, 0.515, 0.7763], ["Zr", 0.1934, 0.1738, 0.7494], ["O", 0.2838, 0.3706, 0.8457], ["Tb", 0.2553, 0.5588, 0.8726], ["O", 0.5261, 0.4946, 0.9579], ["O", 0.8201, 0.1893, 0.6621], ["Zr", 0.2486, 0.9272, 0.8701], ["O", 0.0353, 0.1556, 0.7799], ["O", 0.061, 0.0728, 0.7175], ["O", 0.2393, 0.0936, 0.8539], ["O", 0.6467, 0.8271, 0.6648], ["Tb", 0.4728, 0.3644, 0.8663], ["Tb", 0.8816, 0.0833, 0.6963], ["O", 0.5038, 0.0011, 0.959], ["Zr", 0.3299, 0.5489, 0.7517], ["O", 0.4722, 0.6733, 0.7829], ["Tb", 0.3839, 0.1049, 0.8063], ["O", 0.7474, 0.7073, 0.9043], ["O", 0.9505, 0.5856, 0.7797], ["O", 0.3005, 0.2701, 0.9051], ["O", 0.6886, 0.3588, 0.9594], ["O", 0.4988, 0.5137, 0.6594], ["O", 0.3316, 0.6874, 0.6639], ["Tb", 0.5149, 0.1811, 0.9348], ["O", 0.0685, 0.8352, 0.901], ["Zr", 0.6135, 0.7395, 0.8748], ["Zr", 0.3583, 0.3598, 0.6865], ["O", 0.1752, 0.8476, 0.9592], ["O", 0.7016, 0.0055, 0.7899], ["O", 0.964, 0.0068, 0.6613]]}, "structure_after_r2scan": {"lattice_angstrom": [[9.567, 5.524, 0.0], [-9.567, 5.524, 0.0], [0.0, 0.0, 45.165]], "sites_fractional": [["Ga", 0.994, 0.502, 0.6219], ["Ga", 0.1714, 0.8448, 0.6236], ["Ga", 0.9927, 0.003, 0.6215], ["Ga", 0.1667, 0.3368, 0.6213], ["Ga", 0.3314, 0.672, 0.6217], ["Ga", 0.3284, 0.1719, 0.6194], ["Ga", 0.4963, 0.5037, 0.6183], ["Ga", 0.6631, 0.8362, 0.6222], ["Ga", 0.5027, 0.0011, 0.6199], ["Ga", 0.6565, 0.3308, 0.6206], ["Ga", 0.8308, 0.6691, 0.6214], ["Ga", 0.8288, 0.1695, 0.6213], ["N", 0.1621, 0.6713, 0.6087], ["N", 0.3366, 0.0071, 0.607], ["N", 0.1603, 0.1681, 0.6067], ["N", 0.3296, 0.505, 0.6064], ["N", 0.4981, 0.8329, 0.6065], ["N", 0.496, 0.3369, 0.6056], ["N", 0.6661, 0.6719, 0.607], ["N", 0.826, 0.002, 0.607], ["N", 0.6648, 0.1698, 0.606], ["N", 0.8272, 0.5, 0.6078], ["N", 0.9996, 0.8367, 0.6081], ["N", 0.999, 0.3369, 0.6079], ["Ga", 0.166, 0.6676, 0.5647], ["Ga", 0.3337, 0.0005, 0.5639], ["Ga", 0.1654, 0.1668, 0.5637], ["Ga", 0.3323, 0.5008, 0.5635], ["Ga", 0.5001, 0.8328, 0.5636], ["Ga", 0.4999, 0.3335, 0.563], ["Ga", 0.6673, 0.6682, 0.5638], ["Ga", 0.832, 0.0001, 0.564], ["Ga", 0.6666, 0.1669, 0.5634], ["Ga", 0.8326, 0.5, 0.5642], ["Ga", 0.0005, 0.8339, 0.5646], ["Ga", 1.0, 0.3337, 0.5643], ["N", 0.0, 0.5, 0.5495], ["N", 0.1667, 0.8333, 0.5495], ["N", 0.0, 0.0, 0.5495], ["N", 0.1667, 0.3333, 0.5495], ["N", 0.3333, 0.6667, 0.5495], ["N", 0.3333, 0.1667, 0.5495], ["N", 0.5, 0.5, 0.5495], ["N", 0.6667, 0.8333, 0.5495], ["N", 0.5, 0.0, 0.5495], ["N", 0.6667, 0.3333, 0.5495], ["N", 0.8333, 0.6667, 0.5495], ["N", 0.8333, 0.1667, 0.5495], ["Ga", 0.0, 0.5, 0.5062], ["Ga", 0.1667, 0.8333, 0.5062], ["Ga", 0.0, 0.0, 0.5062], ["Ga", 0.1667, 0.3333, 0.5062], ["Ga", 0.3333, 0.6667, 0.5062], ["Ga", 0.3333, 0.1667, 0.5062], ["Ga", 0.5, 0.5, 0.5062], ["Ga", 0.6667, 0.8333, 0.5062], ["Ga", 0.5, 0.0, 0.5062], ["Ga", 0.6667, 0.3333, 0.5062], ["Ga", 0.8333, 0.6667, 0.5062], ["Ga", 0.8333, 0.1667, 0.5062], ["N", 0.1667, 0.6667, 0.492], ["N", 0.3333, 1.0, 0.492], ["N", 0.1667, 0.1667, 0.492], ["N", 0.3333, 0.5, 0.492], ["N", 0.5, 0.8333, 0.492], ["N", 0.5, 0.3333, 0.492], ["N", 0.6667, 0.6667, 0.492], ["N", 0.8333, 1.0, 0.492], ["N", 0.6667, 0.1667, 0.492], ["N", 0.8333, 0.5, 0.492], ["N", 0.0, 0.8333, 0.492], ["N", 1.0, 0.3333, 0.492], ["Ga", 0.1667, 0.6667, 0.4487], ["Ga", 0.3333, 1.0, 0.4487], ["Ga", 0.1667, 0.1667, 0.4487], ["Ga", 0.3333, 0.5, 0.4487], ["Ga", 0.5, 0.8333, 0.4487], ["Ga", 0.5, 0.3333, 0.4487], ["Ga", 0.6667, 0.6667, 0.4487], ["Ga", 0.8333, 1.0, 0.4487], ["Ga", 0.6667, 0.1667, 0.4487], ["Ga", 0.8333, 0.5, 0.4487], ["Ga", 0.0, 0.8333, 0.4487], ["Ga", 1.0, 0.3333, 0.4487], ["N", 0.0, 0.5, 0.4345], ["N", 0.1667, 0.8333, 0.4345], ["N", 0.0, 0.0, 0.4345], ["N", 0.1667, 0.3333, 0.4345], ["N", 0.3333, 0.6667, 0.4345], ["N", 0.3333, 0.1667, 0.4345], ["N", 0.5, 0.5, 0.4345], ["N", 0.6667, 0.8333, 0.4345], ["N", 0.5, 0.0, 0.4345], ["N", 0.6667, 0.3333, 0.4345], ["N", 0.8333, 0.6667, 0.4345], ["N", 0.8333, 0.1667, 0.4345], ["Ga", 0.0, 0.5, 0.3912], ["Ga", 0.1667, 0.8333, 0.3912], ["Ga", 0.0, 0.0, 0.3912], ["Ga", 0.1667, 0.3333, 0.3912], ["Ga", 0.3333, 0.6667, 0.3912], ["Ga", 0.3333, 0.1667, 0.3912], ["Ga", 0.5, 0.5, 0.3912], ["Ga", 0.6667, 0.8333, 0.3912], ["Ga", 0.5, 0.0, 0.3912], ["Ga", 0.6667, 0.3333, 0.3912], ["Ga", 0.8333, 0.6667, 0.3912], ["Ga", 0.8333, 0.1667, 0.3912], ["N", 0.1667, 0.6667, 0.377], ["N", 0.3333, 1.0, 0.377], ["N", 0.1667, 0.1667, 0.377], ["N", 0.3333, 0.5, 0.377], ["N", 0.5, 0.8333, 0.377], ["N", 0.5, 0.3333, 0.377], ["N", 0.6667, 0.6667, 0.377], ["N", 0.8333, 1.0, 0.377], ["N", 0.6667, 0.1667, 0.377], ["N", 0.8333, 0.5, 0.377], ["N", 0.0, 0.8333, 0.377], ["N", 1.0, 0.3333, 0.377], ["H", 0.3333, 1.0, 0.3545], ["H", 0.1667, 0.1667, 0.3545], ["H", 0.3333, 0.5, 0.3545], ["H", 0.5, 0.8333, 0.3545], ["H", 0.6667, 0.6667, 0.3545], ["H", 0.6667, 0.1667, 0.3545], ["H", 0.8333, 0.5, 0.3545], ["H", 0.0, 0.8333, 0.3545], ["H", 1.0, 0.3333, 0.3545], ["Ga", 0.0048, 0.5018, 0.9997], ["Ga", 0.172, 0.8348, 0.0002], ["Ga", 0.9995, 0.994, 0.0016], ["Ga", 0.1677, 0.3271, 0.0008], ["Ga", 0.3338, 0.654, 0.9986], ["Ga", 0.3378, 0.1663, 0.0012], ["Ga", 0.5083, 0.4978, 0.0003], ["Ga", 0.662, 0.8268, 0.0001], ["Ga", 0.5012, 0.9959, 0.9999], ["Ga", 0.6749, 0.3354, 0.0007], ["Ga", 0.8444, 0.6685, 0.0003], ["Ga", 0.8308, 0.1562, 0.9979], ["N", 0.1728, 0.6658, 0.0134], ["N", 0.3373, 0.9996, 0.0147], ["N", 0.168, 0.1627, 0.0146], ["N", 0.3376, 0.4922, 0.0142], ["N", 0.4952, 0.826, 0.0142], ["N", 0.506, 0.3323, 0.0147], ["N", 0.6729, 0.6647, 0.0137], ["N", 0.831, 0.9941, 0.0144], ["N", 0.6699, 0.1643, 0.0134], ["N", 0.84, 0.5002, 0.0149], ["N", 0.0061, 0.8318, 0.0155], ["N", 0.9993, 0.329, 0.0125], ["Ga", 0.1679, 0.6669, 0.0569], ["Ga", 0.3338, 0.9997, 0.0575], ["Ga", 0.1669, 0.1662, 0.0577], ["Ga", 0.3341, 0.4994, 0.0574], ["Ga", 0.4988, 0.8322, 0.0572], ["Ga", 0.5009, 0.3335, 0.0576], ["Ga", 0.6678, 0.6667, 0.0572], ["Ga", 0.8326, 0.9995, 0.0573], ["Ga", 0.6672, 0.1662, 0.0569], ["Ga", 0.8344, 0.5003, 0.0577], ["Ga", 0.0008, 0.8329, 0.058], ["Ga", 0.9991, 0.3325, 0.0567], ["N", 0.0, 0.5, 0.0717], ["N", 0.1667, 0.8333, 0.0717], ["N", 0.0, 0.0, 0.0717], ["N", 0.1667, 0.3333, 0.0717], ["N", 0.3333, 0.6667, 0.0717], ["N", 0.3333, 0.1667, 0.0717], ["N", 0.5, 0.5, 0.0717], ["N", 0.6667, 0.8333, 0.0717], ["N", 0.5, 0.0, 0.0717], ["N", 0.6667, 0.3333, 0.0717], ["N", 0.8333, 0.6667, 0.0717], ["N", 0.8333, 0.1667, 0.0717], ["Ga", 0.0, 0.5, 0.115], ["Ga", 0.1667, 0.8333, 0.115], ["Ga", 0.0, 0.0, 0.115], ["Ga", 0.1667, 0.3333, 0.115], ["Ga", 0.3333, 0.6667, 0.115], ["Ga", 0.3333, 0.1667, 0.115], ["Ga", 0.5, 0.5, 0.115], ["Ga", 0.6667, 0.8333, 0.115], ["Ga", 0.5, 0.0, 0.115], ["Ga", 0.6667, 0.3333, 0.115], ["Ga", 0.8333, 0.6667, 0.115], ["Ga", 0.8333, 0.1667, 0.115], ["N", 0.1667, 0.6667, 0.1292], ["N", 0.3333, 1.0, 0.1292], ["N", 0.1667, 0.1667, 0.1292], ["N", 0.3333, 0.5, 0.1292], ["N", 0.5, 0.8333, 0.1292], ["N", 0.5, 0.3333, 0.1292], ["N", 0.6667, 0.6667, 0.1292], ["N", 0.8333, 1.0, 0.1292], ["N", 0.6667, 0.1667, 0.1292], ["N", 0.8333, 0.5, 0.1292], ["N", 0.0, 0.8333, 0.1292], ["N", 1.0, 0.3333, 0.1292], ["Ga", 0.1667, 0.6667, 0.1725], ["Ga", 0.3333, 1.0, 0.1725], ["Ga", 0.1667, 0.1667, 0.1725], ["Ga", 0.3333, 0.5, 0.1725], ["Ga", 0.5, 0.8333, 0.1725], ["Ga", 0.5, 0.3333, 0.1725], ["Ga", 0.6667, 0.6667, 0.1725], ["Ga", 0.8333, 1.0, 0.1725], ["Ga", 0.6667, 0.1667, 0.1725], ["Ga", 0.8333, 0.5, 0.1725], ["Ga", 0.0, 0.8333, 0.1725], ["Ga", 1.0, 0.3333, 0.1725], ["N", 0.0, 0.5, 0.1867], ["N", 0.1667, 0.8333, 0.1867], ["N", 0.0, 0.0, 0.1867], ["N", 0.1667, 0.3333, 0.1867], ["N", 0.3333, 0.6667, 0.1867], ["N", 0.3333, 0.1667, 0.1867], ["N", 0.5, 0.5, 0.1867], ["N", 0.6667, 0.8333, 0.1867], ["N", 0.5, 0.0, 0.1867], ["N", 0.6667, 0.3333, 0.1867], ["N", 0.8333, 0.6667, 0.1867], ["N", 0.8333, 0.1667, 0.1867], ["Ga", 0.0, 0.5, 0.23], ["Ga", 0.1667, 0.8333, 0.23], ["Ga", 0.0, 0.0, 0.23], ["Ga", 0.1667, 0.3333, 0.23], ["Ga", 0.3333, 0.6667, 0.23], ["Ga", 0.3333, 0.1667, 0.23], ["Ga", 0.5, 0.5, 0.23], ["Ga", 0.6667, 0.8333, 0.23], ["Ga", 0.5, 0.0, 0.23], ["Ga", 0.6667, 0.3333, 0.23], ["Ga", 0.8333, 0.6667, 0.23], ["Ga", 0.8333, 0.1667, 0.23], ["N", 0.1667, 0.6667, 0.2442], ["N", 0.3333, 1.0, 0.2442], ["N", 0.1667, 0.1667, 0.2442], ["N", 0.3333, 0.5, 0.2442], ["N", 0.5, 0.8333, 0.2442], ["N", 0.5, 0.3333, 0.2442], ["N", 0.6667, 0.6667, 0.2442], ["N", 0.8333, 1.0, 0.2442], ["N", 0.6667, 0.1667, 0.2442], ["N", 0.8333, 0.5, 0.2442], ["N", 0.0, 0.8333, 0.2442], ["N", 1.0, 0.3333, 0.2442], ["H", 0.3333, 1.0, 0.2668], ["H", 0.1667, 0.1667, 0.2668], ["H", 0.3333, 0.5, 0.2668], ["H", 0.5, 0.8333, 0.2668], ["H", 0.6667, 0.6667, 0.2668], ["H", 0.6667, 0.1667, 0.2668], ["H", 0.8333, 0.5, 0.2668], ["H", 0.0, 0.8333, 0.2668], ["H", 1.0, 0.3333, 0.2668], ["Tb", 0.4578, 0.8327, 0.81], ["O", 0.8199, 0.6763, 0.6626], ["O", 0.1332, 0.4501, 0.7792], ["O", 0.1955, 0.8957, 0.663], ["O", 0.4341, 0.581, 0.9015], ["Tb", 0.4133, 0.0823, 0.6843], ["O", 0.3531, 0.0205, 0.9057], ["O", 0.8377, 0.1391, 0.9565], ["O", 0.3475, 0.1749, 0.9605], ["Zr", 0.796, 0.3292, 0.6854], ["O", 0.7926, 0.2716, 0.7782], ["O", 0.0456, 0.7775, 0.7292], ["O", 0.51, 0.9837, 0.6602], ["O", 0.5499, 0.2813, 0.8294], ["Zr", 0.6342, 0.0885, 0.7559], ["O", 0.6336, 0.8168, 0.9603], ["O", 0.1863, 0.6009, 0.733], ["O", 0.2352, 0.7347, 0.7953], ["O", 0.0037, 0.1544, 0.8371], ["O", 0.4437, 0.6572, 0.7139], ["O", 0.2324, 0.7056, 0.904], ["O", 0.7976, 0.7869, 0.7148], ["O", 0.3743, 0.2212, 0.7199], ["Tb", 0.0112, 0.8617, 0.6878], ["O", 0.5477, 0.2291, 0.7726], ["O", 0.9908, 0.9763, 0.9618], ["O", 0.2238, 0.0274, 0.7695], ["O", 0.0068, 0.0668, 0.9042], ["Zr", 0.5835, 0.3508, 0.7366], ["Tb", 0.1644, 0.5113, 0.6874], ["Zr", 0.1496, 0.3231, 0.809], ["Zr", 0.0695, 0.6876, 0.9306], ["O", 0.1673, 0.3239, 0.959], ["Tb", 0.4533, 0.8107, 0.9334], ["O", 0.4506, 0.9709, 0.7751], ["Zr", 0.8611, 0.9913, 0.8068], ["O", 0.0835, 0.7412, 0.847], ["O", 0.1951, 0.3589, 0.6621], ["Tb", 0.8506, 0.6871, 0.7513], ["O", 0.3845, 0.9479, 0.8391], ["Tb", 0.1649, 0.032, 0.9323], ["O", 0.33, 0.1995, 0.66], ["Tb", 0.9668, 0.4324, 0.7498], ["O", 0.6291, 0.8885, 0.9011], ["O", 0.6328, 0.5669, 0.8521], ["Tb", 0.8142, 0.9368, 0.9328], ["O", 0.3018, 0.3485, 0.7782], ["Tb", 0.2359, 0.8276, 0.751], ["O", 0.2373, 0.3723, 0.7211], ["Tb", 0.8718, 0.6537, 0.8696], ["Zr", 0.7179, 0.3826, 0.8022], ["O", 0.7952, 0.4652, 0.7237], ["O", 0.5937, 0.3695, 0.9049], ["O", 0.9281, 0.2917, 0.7126], ["O", 0.7515, 0.8474, 0.8409], ["Tb", 0.6236, 0.6482, 0.8074], ["Zr", 0.6555, 0.6601, 0.6862], ["Zr", 0.7149, 0.5273, 0.9338], ["Zr", 0.059, 0.5992, 0.8162], ["O", 0.1244, 0.367, 0.8972], ["O", 0.8284, 0.8118, 0.7876], ["Tb", 0.9937, 0.3283, 0.9362], ["Zr", 0.1291, 0.2002, 0.8746], ["O", 0.8864, 0.5458, 0.9083], ["O", 0.6179, 0.2005, 0.7169], ["O", 0.1078, 0.4662, 0.835], ["O", 0.6639, 0.9813, 0.7219], ["O", 0.8715, 0.6641, 0.96], ["O", 0.0275, 0.5159, 0.9585], ["Zr", 0.4892, 0.8362, 0.6921], ["O", 0.3376, 0.6136, 0.9581], ["O", 0.8481, 0.4933, 0.8355], ["O", 0.3806, 0.9086, 0.7142], ["O", 0.9737, 0.4849, 0.6638], ["O", 0.5485, 0.4873, 0.7135], ["O", 0.6307, 0.3001, 0.6613], ["O", 0.4573, 0.6928, 0.8458], ["Zr", 0.3478, 0.4385, 0.935], ["O", 0.6587, 0.5023, 0.777], ["Zr", 0.1856, 0.1646, 0.7492], ["O", 0.2826, 0.368, 0.846], ["Tb", 0.2579, 0.5598, 0.8716], ["O", 0.5231, 0.4919, 0.9579], ["O", 0.8161, 0.1795, 0.6619], ["Zr", 0.2423, 0.92, 0.8704], ["O", 0.0308, 0.142, 0.7806], ["O", 0.0544, 0.0595, 0.7175], ["O", 0.2367, 0.0901, 0.8547], ["O", 0.6453, 0.822, 0.6647], ["Tb", 0.4697, 0.351, 0.8662], ["Tb", 0.8711, 0.0668, 0.6966], ["O", 0.5023, 0.9972, 0.9592], ["Zr", 0.3193, 0.5351, 0.7517], ["O", 0.4634, 0.662, 0.7816], ["Tb", 0.379, 0.0962, 0.806], ["O", 0.7445, 0.7031, 0.9054], ["O", 0.9311, 0.5679, 0.7809], ["O", 0.3013, 0.2705, 0.9056], ["O", 0.6881, 0.3571, 0.9599], ["O", 0.4956, 0.507, 0.6591], ["O", 0.3286, 0.685, 0.6626], ["Tb", 0.5139, 0.1774, 0.935], ["O", 0.0646, 0.8332, 0.9012], ["Zr", 0.6157, 0.7352, 0.8757], ["Zr", 0.3546, 0.3546, 0.6868], ["O", 0.175, 0.8451, 0.9591], ["O", 0.6924, 0.9898, 0.7921], ["O", 0.9614, 0.9999, 0.661]]}, "definitions": "The barrier for holes is the channel's valence edge less the insulator's, and that for electrons is the insulator's conduction edge less the channel's. By our own rule, the glass's valence edge passes over one filled level for every 20 anions, which in oxides usually puts it 0.2 to 0.7 eV under the highest, and with nitrogen can put it further. Its conduction edge passes over up to as many empty levels that are spread over fewer than ten atoms.", "run_times": ["r²SCAN and HSE06 on the channel's crystal in our DFT code (4 atoms): 11 s on 16 vCPUs (Intel Xeon).", "melt, quench and vibrations of the glass with PET-MAD, 6 runs (99 atoms): 1,735 to 2,112 s each on 4 vCPUs (AMD EPYC).", "r²SCAN relaxation of the glass in our DFT code, 6 runs (99 atoms): 148 to 785 s each on 16 vCPUs (AMD EPYC).", "levels of the glass in our DFT code, once with HSE06 and twice with dielectric-dependent PBE0, 6 runs (99 atoms): 229 to 512 s each on 16 vCPUs (AMD EPYC, Intel Xeon).", "melt and quench of the insulator on the channel with PET-MAD, 10 runs (276 atoms): 884 to 5,832 s each on 16 vCPUs (AMD EPYC, Intel Xeon).", "r²SCAN relaxation of the stack in our DFT code, 10 runs (366 atoms): 311 to 855 s each on 16 vCPUs (AMD EPYC, Intel Xeon)."]}